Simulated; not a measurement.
{"series": "CCHCHCCCHO* → CCHCHCCCO* + H*, on the clean faces of conductors", "what_changes": "the face", "about": "These values are gathered from the members' own records, and the series may have further members that aren't given here. A pair of members is compared in the methods that have both. The methods disagree on it if two put it in opposite orders, each by more than any stated margin, and it's otherwise too close to tell if one is within that margin. Signs are counted likewise. A percentage is null where the mean size is within the margin. Agreement between methods doesn't show that they're right.", "quantities": [{"quantity": "the reaction's energy, in eV", "methods_and_checks": ["Plane-wave PAW DFT. rev-vdW-DF2 made the structures and vibrations, from starts that learned potentials proposed, and r²SCAN+rVV10, optB88-vdW and RPBE are single points on those structures. optB88-vdW is close kin to rev-vdW-DF2, so their agreement shows little, and RPBE has no dispersion, so it binds large fragments too weakly. A star marks what is adsorbed. Each fragment is alone in its cell on a clean face, where a film that grows is crowded and rough. Energies are electronic, with no zero-point energy unless they say so. Against 9 binding energies of H, O and small molecules on Ru, Rh and Ir, derived from measurements, the mean absolute error was 0.33 eV (29% of the mean size) in rev-vdW-DF2, 0.49 (43%) in r²SCAN+rVV10, 0.33 (29%) in optB88-vdW and 0.29 (25%) in RPBE. In rev-vdW-DF2, all of them were too strong. RPBE's error is mostly that of NH₃ and two alkanes, which it binds too weakly or not at all. In rev-vdW-DF2, 7 differences between them of over 0.2 eV (0.61 on average) were 25% off, and 100% had the right sign. So rev-vdW-DF2 missed our pass mark (0.2 eV and 25%, with differences under 50% off and 85% right in sign). Trends between faces are barely tested. No measured case had a halogen, a precursor or a large ligand, or was on Mo or a compound."], "members": [{"member": "Ir(211)", "rev-vdW-DF2": -0.14, "r²SCAN+rVV10": -0.23, "optB88-vdW": -0.07, "RPBE": -0.32}, {"member": "Mo(111)", "rev-vdW-DF2": -0.27, "r²SCAN+rVV10": -0.35, "optB88-vdW": -0.21, "RPBE": -0.32}, {"member": "Rh(211)", "rev-vdW-DF2": 0.04, "r²SCAN+rVV10": -0.07, "optB88-vdW": 0.15, "RPBE": 0.14}], "agreement": {"margin": 0.05, "all methods but RPBE": {"on_each_member's_sign": {"agree": 2, "disagree": 1}, "on_each_pair's_order": {"agree": 3, "disagree": 0}}, "all methods": {"on_each_member's_sign": {"agree": 2, "disagree": 1}, "on_each_pair's_order": {"agree": 2, "disagree": 0, "too_close_to_tell": 1}}, "r²SCAN+rVV10 against rev-vdW-DF2": {"on_each_member's_sign": {"agree": 2, "disagree": 0, "too_close_to_tell": 1}, "on_each_pair's_order": {"agree": 3, "disagree": 0}, "mean_difference": -0.0933, "mean_absolute_difference_as_percent_of_the_mean_size": 62.2, "mean_absolute_difference_in_changes_between_members_as_percent_of_their_mean_size": 9.7}, "optB88-vdW against rev-vdW-DF2": {"on_each_member's_sign": {"agree": 2, "disagree": 0, "too_close_to_tell": 1}, "on_each_pair's_order": {"agree": 3, "disagree": 0}, "mean_difference": 0.08, "mean_absolute_difference_as_percent_of_the_mean_size": 53.3, "mean_absolute_difference_in_changes_between_members_as_percent_of_their_mean_size": 16.1}, "RPBE against rev-vdW-DF2": {"on_each_member's_sign": {"agree": 2, "disagree": 0, "too_close_to_tell": 1}, "on_each_pair's_order": {"agree": 2, "disagree": 0, "too_close_to_tell": 1}, "mean_difference": -0.0433, "mean_absolute_difference_as_percent_of_the_mean_size": 73.3, "mean_absolute_difference_in_changes_between_members_as_percent_of_their_mean_size": 90.3}}}, {"quantity": "the barrier, as the rise from the reactants to the highest of them, the top and the products, in eV", "methods_and_checks": ["Plane-wave PAW DFT. rev-vdW-DF2 made the structures and vibrations, from starts that learned potentials proposed, and r²SCAN+rVV10, optB88-vdW and RPBE are single points on those structures. optB88-vdW is close kin to rev-vdW-DF2, so their agreement shows little, and RPBE has no dispersion, so it binds large fragments too weakly. A star marks what is adsorbed. Each fragment is alone in its cell on a clean face, where a film that grows is crowded and rough. Energies are electronic, with no zero-point energy unless they say so. Against 15 barriers of small molecules on Ru, Rh, Ir and NiAl, derived from measurements (three are those of functionals that match molecular beams, one of them RPBE), the mean absolute error was 0.41 eV (46% of the mean size) in rev-vdW-DF2, 0.50 (55%) in r²SCAN+rVV10, 0.35 (39%) in optB88-vdW and 0.16 (18%) in RPBE. On average rev-vdW-DF2 put the 7 from the gas 0.56 eV (77%) too low, the 5 splittings on the surface 0.29 eV (31%) too low and the 3 recombinations 0.28 eV (22%) too high. In rev-vdW-DF2, 29 differences between them of over 0.2 eV (0.87 on average) were 58% off, and 86% had the right sign. So rev-vdW-DF2 missed our pass mark (0.2 eV and 25%, with differences under 50% off and 85% right in sign). RPBE met it. Trends between faces are barely tested. No measured case had a halogen, a precursor or a large ligand, or was on Mo or a silicide."], "members": [{"member": "Ir(211)", "rev-vdW-DF2": 0.78, "r²SCAN+rVV10": 0.85, "optB88-vdW": 0.81, "RPBE": 0.66}, {"member": "Mo(111)", "rev-vdW-DF2": 0.61, "r²SCAN+rVV10": 0.6, "optB88-vdW": 0.71, "RPBE": 0.59}, {"member": "Rh(211)", "rev-vdW-DF2": 0.64, "r²SCAN+rVV10": 0.56, "optB88-vdW": 0.76, "RPBE": 0.78}], "agreement": {"margin": 0.05, "all methods but RPBE": {"on_each_member's_sign": {"agree": 3, "disagree": 0}, "on_each_pair's_order": {"agree": 1, "disagree": 0, "too_close_to_tell": 2}}, "all methods": {"on_each_member's_sign": {"agree": 3, "disagree": 0}, "on_each_pair's_order": {"agree": 1, "disagree": 1, "too_close_to_tell": 1}}, "r²SCAN+rVV10 against rev-vdW-DF2": {"on_each_member's_sign": {"agree": 3, "disagree": 0}, "on_each_pair's_order": {"agree": 2, "disagree": 0, "too_close_to_tell": 1}, "mean_difference": -0.00667, "mean_absolute_difference_as_percent_of_the_mean_size": 7.9, "mean_absolute_difference_in_changes_between_members_as_percent_of_their_mean_size": 88.2}, "optB88-vdW against rev-vdW-DF2": {"on_each_member's_sign": {"agree": 3, "disagree": 0}, "on_each_pair's_order": {"agree": 1, "disagree": 0, "too_close_to_tell": 2}, "mean_difference": 0.0833, "mean_absolute_difference_as_percent_of_the_mean_size": 12.3, "mean_absolute_difference_in_changes_between_members_as_percent_of_their_mean_size": 52.9}, "RPBE against rev-vdW-DF2": {"on_each_member's_sign": {"agree": 3, "disagree": 0}, "on_each_pair's_order": {"agree": 1, "disagree": 1, "too_close_to_tell": 1}, "mean_difference": 0.0, "mean_absolute_difference_as_percent_of_the_mean_size": 13.8, "mean_absolute_difference_in_changes_between_members_as_percent_of_their_mean_size": 152.9}}}]}